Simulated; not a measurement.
{"formula": "ZnWO4", "space_group": "P2/c", "property": "the band gap in LAK, TASK, mTASK or HLE17, semilocal stand-ins for a hybrid", "method": {"name": "a meta-GGA made for gaps, starting from the crystal as relaxed in r²SCAN", "program": "VASP 6.6.1", "settings": {"functional": "HLE17"}, "run_in": "HLE17", "in_general": "Each meta-GGA is self-consistent on the ground state's structure and magnetic order, without spin–orbit coupling. In our tests against measured gaps, mean errors for s–p semiconductors and wide-gap insulators were: TASK +0.1 and −0.5 eV, mTASK +0.4 and +0.5, LAK −0.2 and −2.4, HLE17 −0.3 and −1.7, and r²SCAN −0.6 and −2.5. All were low for oxides with empty d shells, and TASK averaged −0.7 in oxides and fluorides. VASP gives the levels, and our own scripts find the band edges. Any check in GPAW calls Libxc through a wrapper of our own for LAK and HLE17, and makes some of its PAW files afresh.", "caveats": ["HLE17's authors scaled its exchange and correlation empirically, partly to match semiconductors' measured band gaps, and this crystal may have been among those used."]}, "values": {"band_gap_in_HLE17_in_eV": 3.12, "excess_of_the_least_direct_gap_over_the_band_gap_in_HLE17_in_eV": 0.02}, "structure": {"cell": {"a": 4.675, "b": 5.725, "c": 4.912, "beta": 90.57}, "sites": [["Zn", "2e", 0, 0.1797, 0.25], ["W", "2f", 0.5, 0.683, 0.25], ["O", "4g", 0.2438, 0.124, 0.5969], ["O", "4g", 0.2832, 0.394, 0.0635]], "relaxed_in": "r²SCAN", "starting_structure": "a measured one from the Crystallography Open Database"}, "notes_on_the_results": {"notes": ["Band gap in HLE17, by VASP, on the structure that r²SCAN gave: 3.12 eV, indirect, from a point near k = (0.29, 0, −0.26) to the zone-boundary point k = (0, 0.5, 0). The least direct gap is 3.14 eV, at the zone-boundary point k = (0, 0.5, 0). Here k is in the reciprocal axes of the conventional cell.", "Band gap in r²SCAN itself, by our DFT code in the ground state: 3.29 eV, indirect, from a point near k = (0.01, 0.17, 0.28) to the zone-boundary point k = (0, 0.5, 0)."]}, "run_times": {"this_calculation": ["VASP, HLE17 ground state and band-edge search (12 atoms, 72 k-points): 5.5 min on 16 vCPUs (AMD EPYC)."]}}